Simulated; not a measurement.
{"formula": "HfTa3C4", "space_group": "Pm-3m", "property": "phonon-limited electrical resistivity", "method": {"name": "Harmonic phonons and their coupling to the electrons by linear response in r²SCAN, without spin–orbit coupling, and then the Boltzmann equation, whose result our own script scales to the converged plasma energy", "program": "dft", "known_error": "In our tests it gave 0.35 to 1.6 times the measured resistivities of 37 compounds, and typically 0.85 times."}, "notes": ["The mesh of phonons stands for a supercell 16 Å wide. The electrons' smearing of 0.4 eV, with which the phonons were calculated, can hide a weak charge-density wave. For the sums over the Fermi surface, the phonons and their coupling were interpolated onto a much denser mesh.", "The wire is a square one along an edge of the cubic cell, whose walls scatter every electron diffusely. Wires in other directions may differ: in our two tests on cubic metals, they gave up to 7% more in NiAl, and about twice as much in ReO₃.", "Spin–orbit coupling is left out, which may matter with Ta.", "In our tests on 20 superconductors, λ in r²SCAN was typically 1.5 times the value inferred from experiment."], "values": {"resistivity_300K_microohm_cm": 20, "resistivity_rise_300K_percent_per_K": 0.4, "resistivity_77K_microohm_cm": 3.2, "resistivity_of_8nm_wire_along_best_of_three_axes_300K_microohm_cm": 26, "current_weighted_mean_free_path_300K_nm": 4.5, "drude_lifetime_300K_fs": 4.5, "electronic_thermal_conductivity_by_wiedemann_franz_300K_W_per_m_K": 37, "plasma_energy_eV": 7.4, "root_mean_square_fermi_speed_1e6_m_per_s": 0.93, "states_of_both_spins_at_fermi_level_per_eV_per_atom": 0.28, "electron_phonon_coupling_lambda": 0.82, "transport_electron_phonon_coupling": 1.1, "phonon_energy_below_which_half_of_the_transport_coupling_lies_meV": 14, "phonon_energy_below_which_half_of_the_resistivity_at_77K_lies_meV": 12}, "structure": {"cell": {"a": 4.5}, "sites": [["Hf", "1a", 0, 0, 0], ["Ta", "3c", 0, 0.5, 0.5], ["C", "1b", 0.5, 0.5, 0.5], ["C", "3d", 0.5, 0, 0]], "relaxed_in": "r²SCAN", "starting_structure": "a calculated one from the Alexandria database"}, "ground_state": {"method": "r²SCAN", "program": "dft", "energy_above_hull_meV_per_atom": 11, "magnetic_order": "none"}, "notes_on_the_results": {"notes": ["In μΩ cm, the resistivity is 1207 times the transport coupling, λ_tr, over the square of the plasma energy in eV, times 0.89 for how fully 300 K excites the phonons, and times 0.93 for the rest: the current favours the states that scatter least, and the bands change within kT of the Fermi level. The rise with temperature and the value at 77 K are by Ziman's formula, which at 77 K lay 10 to 80% above the full Boltzmann equation in our tests.", "The mean free path isn't scaled to the converged plasma energy, and its convergence with the mesh for the Fermi surface wasn't checked. With an eighth of the points on the mesh for the Fermi surface, the resistivity comes out 4% lower, and the wire's differs by 3%. The full mesh's density of states is within 3% of the converged one. There were 2 runs, in which the phonons' mesh, the k-points and the Fermi surface's mesh stood for supercells of the following widths. At 14, 27 and 81 Å, the softest phonons depended much on their interpolation, and λ was 0.81. The run at 16, 31 and 94 Å gave this result."]}, "run_times": {"this_property": ["r²SCAN single point, 2 runs (8 atoms): 5 s (5×5×5 k-mesh) and 6 s (11×11×11 k-mesh) on 4 vCPUs (AMD EPYC).", "r²SCAN relaxation (8 atoms, 500 k-points, 4 steps): 10 s on 4 vCPUs (AMD EPYC).", "r²SCAN DFPT electron–phonon coupling with its ground state, Boltzmann resistivity and Eliashberg equations, 2 runs (8 atoms): 5.6 min (6×6×6 k-mesh, 3×3×3 q-mesh, 18×18×18 fine k- and q-mesh) and 9.6 min (256 k-points, 32-point q-mesh, 6,912-point fine k- and q-mesh) on 16 vCPUs (AMD EPYC).", "Together these used 4.1 vCPU-hours."]}}